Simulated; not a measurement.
{"material": "P4mm BaTiO₃(110), distorted by relaxation, on monolayer WSe₂", "what": "A dielectric film's permittivity, and the inverse capacitance of its ideal interface, calculated in r²SCAN+rVV10", "check_against_measurements": "The interface capacitance from this method failed its check against measurements, so it is only an ideal, abrupt interface's and shouldn't be taken for a real device's. On six measured capacitors it did worse than guessing, being about 60 m²/F too low for two of amorphous Al₂O₃, for which sapphire stood in, and from 7 too low to 9 too high for the others. The permittivities were far better than guessing, but also missed the bars that were set beforehand: the static one through a few crystals with soft modes, and the electronic one narrowly.", "cell": {"method": "Both lattices are from r²SCAN+rVV10 in VASP, and the channel is strained to fit the film. This is the pair's smallest fit, whose faces needn't be those that would grow. The learned potential PET-MAD, with D3's dispersion, relaxed 32 placings and chose the endings and how the two lie, on a thicker channel that was then cut to one layer. r²SCAN+rVV10 in our DFT code then relaxed the stack to 0.01 eV/Å, within any symmetry that it nearly had, and with the channel's furthest plane of atoms held where that potential left it. The DFT runs have no spin. It wasn't searched for unstable modes, and nothing tests whether the two would react.", "film": {"bulk_lattice_lengths_A": [3.976, 3.976, 4.038], "atoms": 160, "thickness_between_outer_atoms_A": 22.1, "plane_at_the_interface_before_relaxing": "4 O"}, "channel": {"bulk_lattice_lengths_A": [3.299, 3.299, 13.083], "atoms": 30, "thickness_between_outer_atoms_A": 3.4, "plane_at_the_interface_before_relaxing": "10 Se", "strain_in_the_plane": "−1.6% and −2.1%"}, "shortest_distance_across": "3.04 Å, from the channel's Se to the film's O"}, "warnings": ["The film meets the channel with a bare cut of its crystal, whose atoms lack neighbours. A real, passivated face may lie further off, and each Å of vacuum adds 11.3 m²/F.", "Some of these results are doubtful; see the notes after them."], "definitions": "The permittivity is along the film's normal. For a film of thickness t, 1/C per area is t/(ε ε₀) plus this one interface's inverse capacitance, and a capacitor's other interface adds its own. t counts from where the film would begin if all its atoms had the density of its middle, and each Å by which that plane is moved into the film adds 11.29/ε m²/F. A negative value only means that the film acts thinner than t. The added oxide thickness is the same quantity in Å of SiO₂. The channel's quantum capacitance is left out, and is a further term in series, which can be far larger. Here t counts from 2.39 Å above the channel's highest atom. Our DFT code's own output counts t from the input's dielectric_boundary, midway between the two sides, so it prints another value.", "with_relaxed_ions": {"method": "r²SCAN+rVV10, on 6×3 k-points with 0.026 eV of Fermi–Dirac smearing. A charged sheet over the film draws in 3×10¹² holes per cm², and the values come from a straight line through the potential's change in the film. The ions relax in its field, at 0 K, with the film free along its normal and in shear but clamped in its plane. Constant forces cancel those that the first relaxation left. Electrons were tried first, with frozen ions, and gave no value.", "program": "Our DFT code (PAW, 500 eV)", "known_error": "The permittivity was a median of 4% from measurements at room temperature, on 39 crystals, but four of the five measured above 30 came out 18 to 110% too high. The inverse capacitance failed its check, and in trials on about 40 stacks a thicker film, a tighter relaxation or an electrode's finer k-mesh moved it by up to 0.8 m²/F, but for one that then fell into another structure.", "warnings": ["Some of these results are doubtful; see the notes after them."], "why_null": "The film is too thin or uneven for one permittivity, which varies by 38% in its middle. The bulk crystal is unstable at 0 K in this functional, so the static permittivity depends on how the film has distorted.", "errors_from_the_lines_bend_and_any_leak_alone": {"permittivity": 90.0, "inverse_capacitance_m2_per_F": 0.2}, "static_permittivity": null, "inverse_interface_capacitance_m2_per_F": 9.3, "added_oxide_thickness_A": 3.2, "notes_on_the_results": {"warnings": ["The gate stack's results may be inaccurate because the permittivity varies by 37.9% near the middle of the film. Use a thicker film of one material.", "So high a permittivity rests on a soft mode, and is very sensitive to the lattice and the temperature."]}}, "with_frozen_ions": {"method": "r²SCAN+rVV10, on 6×3 k-points with 0.026 eV of Fermi–Dirac smearing. A charged sheet over the film draws in 3×10¹² holes per cm², and the values come from a straight line through the potential's change in the film. The ions are frozen. Electrons were tried first, with frozen ions, and gave no value.", "program": "Our DFT code (PAW, 500 eV)", "known_error": "The permittivity was 5% too high on average, against 36 measured crystals. This inverse capacitance wasn't compared with measurements. A k-mesh twice as fine moved it by up to 0.3 m²/F on ten electrodes. VASP repeated it within 0.5 on five of the six stacks that had a value in both codes.", "errors_from_the_lines_bend_and_any_leak_alone": {"permittivity": 0.03, "inverse_capacitance_m2_per_F": 0.1}, "electronic_permittivity": 5.59, "inverse_interface_capacitance_m2_per_F": 11.2, "added_oxide_thickness_A": 3.9}, "bulk_crystal": {"method": "The dielectric response of the film's bulk crystal in r²SCAN+rVV10, along the film's normal, at 0 K and in a fixed cell", "program": "our DFT code", "known_error": "Against measurements, the electronic value was 5% too high on average (41 crystals). The static one was a median of 5% off (43), but up to 60% too high where a mode is soft, and over three times too high in rutile.", "why_null": "The crystal has an unstable mode at 0 K, and so no static permittivity.", "pressure_at_this_lattice_GPa": 0.0, "static_permittivity": null, "electronic_permittivity": 5.81}, "structure": {"about": "As relaxed above. The first 160 atoms are the film's.", "cell_in_the_plane_A": [[0.0, 5.623], [-16.152, 0.0]], "symbols": "O Ba Ti O O O Ba Ti O O O Ba Ti O O O Ba Ti O O O Ba Ti O O O Ba Ti O O O Ba Ti O O O Ba Ti O O O Ba Ti O O O Ba Ti O O O Ba Ti O O O Ba Ti O O O Ba Ti O O O Ba Ti O O O Ba Ti O O O Ba Ti O O O Ba Ti O O O Ba Ti O O O Ba Ti O O O Ba Ti O O O Ba Ti O O O Ba Ti O O O Ba Ti O O O Ba Ti O O O Ba Ti O O O Ba Ti O O O Ba Ti O O O Ba Ti O O O Ba Ti O O O Ba Ti O O O Ba Ti O O O Ba Ti O O Se W Se Se W Se Se W Se Se W Se Se W Se Se W Se Se W Se Se W Se Se W Se Se W Se", "positions_A": "-10.08 4.18 34.09; -12.08 2.81 33.07; -10.04 5.39 32.84; -8.08 0.11 32.91; -10.09 1.55 31.61; -10.08 4.28 31.42; -12.06 5.59 30.09; -9.97 2.69 30.14; -8.11 2.82 30.14; -10.09 4.23 28.66; -10.09 1.41 28.75; -12.05 2.76 27.30; -9.98 -0.12 27.28; -8.11 0.00 27.28; -10.09 1.43 25.87; -10.09 4.24 25.88; -12.05 -0.05 24.46; -9.97 2.70 24.47; -8.11 2.81 24.47; -10.09 4.24 23.04; -10.09 1.42 23.08; -12.05 2.76 21.65; -9.97 -0.11 21.65; -8.11 0.00 21.64; -10.09 1.43 20.23; -10.09 4.25 20.24; -12.05 -0.05 18.82; -9.98 2.70 18.84; -8.11 2.81 18.83; -10.09 4.22 17.36; -10.09 1.42 17.46; -12.05 2.79 16.04; -9.97 5.51 15.98; -8.11 0.01 15.98; -10.08 1.48 14.70; -10.09 4.36 14.50; -12.08 0.00 13.01; -10.03 2.59 13.29; -8.08 2.91 13.20; -10.09 1.37 12.04; -6.04 4.18 34.09; -8.04 2.81 33.07; -6.00 5.39 32.84; -4.04 0.11 32.91; -6.05 1.55 31.61; -6.05 4.28 31.42; -8.02 5.59 30.09; -5.93 2.69 30.14; -4.07 2.82 30.14; -6.05 4.23 28.66; -6.05 1.41 28.75; -8.01 2.76 27.30; -5.94 -0.12 27.28; -4.07 0.00 27.28; -6.05 1.43 25.87; -6.05 4.24 25.88; -8.01 -0.05 24.46; -5.93 2.70 24.47; -4.08 2.81 24.47; -6.05 4.24 23.04; -6.05 1.42 23.08; -8.01 2.76 21.65; -5.93 -0.11 21.64; -4.07 0.00 21.64; -6.05 1.43 20.23; -6.05 4.25 20.25; -8.01 -0.05 18.82; -5.94 2.69 18.83; -4.07 2.81 18.83; -6.05 4.22 17.36; -6.05 1.42 17.46; -8.02 2.78 16.03; -5.93 5.50 15.98; -4.07 0.01 15.98; -6.05 1.48 14.71; -6.06 4.35 14.50; -8.04 -0.02 13.04; -5.99 2.58 13.28; -4.06 2.91 13.20; -6.05 1.33 12.05; -2.00 4.18 34.09; -4.00 2.81 33.07; -1.96 5.39 32.84; 0.00 0.11 32.91; -2.02 1.55 31.61; -2.01 4.28 31.42; -3.98 5.59 30.09; -1.89 2.69 30.14; -0.03 2.82 30.14; -2.01 4.23 28.66; -2.01 1.41 28.75; -3.97 2.76 27.30; -1.90 -0.12 27.28; -0.04 0.00 27.28; -2.01 1.43 25.87; -2.01 4.24 25.88; -3.98 -0.05 24.46; -1.90 2.70 24.47; -0.04 2.81 24.47; -2.01 4.24 23.04; -2.01 1.42 23.08; -3.98 2.76 21.65; -1.90 -0.11 21.64; -0.04 0.00 21.64; -2.01 1.43 20.23; -2.01 4.25 20.24; -3.97 -0.05 18.81; -1.90 2.69 18.83; -0.04 2.81 18.83; -2.01 4.22 17.36; -2.01 1.42 17.46; -3.99 2.78 16.03; -1.89 5.51 15.97; -0.04 0.01 15.97; -2.01 1.48 14.70; -2.02 4.37 14.49; -3.99 -0.01 13.03; -1.95 2.60 13.29; -0.02 2.92 13.22; -2.01 1.39 12.03; -14.12 4.18 34.09; 0.04 2.81 33.07; -14.08 5.39 32.84; -12.12 0.11 32.91; -14.13 1.55 31.61; -14.12 4.28 31.42; -16.10 5.59 30.09; -14.01 2.69 30.14; -12.15 2.82 30.14; -14.13 4.23 28.66; -14.13 1.41 28.75; -16.09 2.76 27.30; -14.02 -0.12 27.28; -12.15 0.00 27.28; -14.13 1.43 25.87; -14.13 4.24 25.88; -16.09 -0.05 24.46; -14.01 2.70 24.47; -12.15 2.81 24.47; -14.13 4.23 23.04; -14.13 1.42 23.08; -16.09 2.76 21.65; -14.01 -0.11 21.65; -12.15 0.00 21.64; -14.13 1.43 20.23; -14.13 4.25 20.24; -16.09 -0.05 18.81; -14.02 2.69 18.84; -12.15 2.81 18.83; -14.13 4.23 17.35; -14.13 1.42 17.45; -16.10 2.79 16.03; -14.01 5.51 15.98; -12.15 0.01 15.97; -14.12 1.48 14.70; -14.14 4.37 14.48; -16.11 0.01 13.00; -14.06 2.61 13.30; -12.11 2.92 13.22; -14.12 1.43 12.02; -15.87 2.73 6.02; -1.34 1.80 7.71; -15.88 2.73 9.41; -2.95 2.74 6.01; -4.57 1.81 7.70; -2.96 2.75 9.39; -1.33 5.55 6.02; -2.95 4.61 7.69; -1.34 5.54 9.39; -6.18 2.74 6.00; -7.80 1.81 7.69; -6.19 2.76 9.38; -4.56 5.56 6.01; -6.18 4.62 7.68; -4.57 5.55 9.37; -9.42 2.74 6.00; -11.03 1.80 7.71; -9.41 2.75 9.38; -7.81 5.56 6.00; -9.42 4.61 7.69; -7.80 5.56 9.37; -12.65 2.73 6.02; -14.26 1.79 7.72; -12.64 2.73 9.41; -11.04 5.55 6.01; -12.64 4.59 7.70; -11.03 5.54 9.38; -14.26 5.54 6.03; -15.87 4.59 7.70; -14.26 5.53 9.39"}, "notes_on_the_results": {"warnings": ["In the film's middle, bonds have changed by 0.06 Å rms and the spacing by +0.4%. So it is no longer quite the named crystal."]}, "run_times": ["structure search with the learned potential PET-MAD and D3 (220 atoms): 549 s on 16 vCPUs (AMD EPYC).", "r²SCAN+rVV10 relaxation of the stack in our DFT code (190 atoms): 1,738 s on 32 vCPUs (AMD EPYC).", "r²SCAN+rVV10 gating of the stack with frozen ions in our DFT code, 2 runs (190 atoms): 1,394 to 1,521 s each on 60 vCPUs (Intel Xeon).", "r²SCAN+rVV10 gating of the stack with relaxed ions in our DFT code (190 atoms): 13,591 s on 60 vCPUs (AMD EPYC).", "r²SCAN+rVV10 dielectric response of the bulk crystal in our DFT code (5 atoms): 34 s on 16 vCPUs (AMD EPYC)."]}